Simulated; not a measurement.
{"formula": "Li3GaGeO5", "space_group": "Pna2_1", "property": "spontaneous polarisation and its reversal", "method": {"name": "r²SCAN, by the Berry phase along a path from a relaxed non-polar structure, at 0 K", "program": "The DFT code, with our own scripts for that structure, the path, the branch and the barrier", "known_error": "In our tests on 22 ferroelectric phases, the polarisation at 0 K was typically 28% from the one measured at finite temperature and usually too high, by half or more in all five with barriers under 5 meV per atom. At worst it was 6.6 times the measured one in SrBi₂Ta₂O₉ and 3.5 times in Sn₂P₂S₆, or 1.9 and 2.3 times other published values, which we took up only after seeing those misses. No measurement tests the barrier or the field."}, "notes": ["The polarisation is the change from the reference, a non-polar structure halfway to the reversed crystal, on the one branch that the Berry phase follows over 8 points of a path from there to the crystal, which are interpolated and not relaxed. It is the charge that this route carries, and one that moves other atoms, or turns whole molecules, can give another size or the opposite sign.", "The reference was relaxed with its symmetry held, and is given with its own axes, origin and order of sites.", "The shifts of the crystal's sites run from the reference to the crystal, and are measured from the mean of the O atoms.", "The reference is the top of the path. Another route could be easier.", "The ideal field comes from the path's steepest slope of the energy against the polarisation, with the whole crystal turning over at once. Real crystals switch at far lower fields, by moving the walls between domains, if they don't break down first.", "Of six far references that were found, DFT was given only the two that a learned potential, PET-OMat, chose after relaxing each itself. No value here is the potential's.", "References were sought only in the crystal's primitive cell. An antipolar order that needs a larger cell wasn't tried, and could lie far lower, even below the crystal.", "The remaining notes are on the crystal's structure and ground state.", "The gap in r²SCAN is typically 20 to 30% too narrow, by our tests."], "caution": "Some of these results are doubtful; see the notes after them.", "structure": {"cell": {"a": 5.448, "b": 15.779, "c": 4.932}, "sites": [["Li", "4a", 0.161, 0.0045, 0], ["Li", "4a", 0.1705, 0.1969, 0.0028], ["Li", "4a", 0.1758, 0.5967, 0.0028], ["Ga", "4a", 0.1699, 0.7993, 0.0033], ["Ge", "4a", 0.1608, 0.4035, 0.9977], ["O", "4a", 0.1416, 0.6021, 0.3948], ["O", "4a", 0.1531, 0.2052, 0.4007], ["O", "4a", 0.1795, 0.9919, 0.3932], ["O", "4a", 0.1792, 0.3946, 0.3606], ["O", "4a", 0.183, 0.8089, 0.3808]], "relaxed_in": "r²SCAN", "starting_structure": "a calculated one from the Materials Project"}, "values": {"spontaneous_polarisation_μC_per_cm2": 84.5, "switching_barrier_upper_bound_meV_per_atom": 59.5, "polar_well_depth_upper_bound_meV_per_atom": 59.5, "ideal_switching_field_upper_bound_MV_per_cm": 27.9, "its_components_along_the_axes_μC_per_cm2": {"c": 84.5}, "quanta_between_branches_μC_per_cm2": {"c": 18.6}, "shifts_along_the_polarisation_Å": {"Li1": 0.56, "Li2": 0.58, "Li3": 0.58, "Ga": 0.58, "Ge": 0.55, "O1": 0.04, "O2": 0.07, "O3": 0.04, "O4": -0.13, "O5": -0.03}, "reference_band_gap_eV": 3.7, "reference_energy_above_the_crystal_meV_per_atom": 59.5, "reference_structure": {"space_group": "Pnma", "cell": {"a": 5.75, "b": 4.074, "c": 17.065}, "sites": [["Li", "4c", 0.1567, 0.25, 0.0051], ["Li", "4c", 0.17, 0.25, 0.1913], ["Li", "4c", 0.185, 0.25, 0.5963], ["Ga", "4c", 0.1724, 0.25, 0.7957], ["Ge", "4c", 0.156, 0.25, 0.4049], ["O", "4c", 0.3109, 0.25, 0.3111], ["O", "4c", 0.3169, 0.25, 0.49], ["O", "4c", 0.3234, 0.25, 0.8925], ["O", "4c", 0.3508, 0.25, 0.7058], ["O", "4c", 0.3555, 0.25, 0.1002]]}}, "ground_state": {"method": "r²SCAN", "program": "dft", "energy_above_hull_meV_per_atom": 0, "magnetic_order": "none"}, "notes_on_the_results": {"notes": ["The path has a gap at every point that was calculated.", "The search went on to far references, which take a large shear, or a shift of over 1.2 Å for some atom or 0.56 Å as a root mean square. Their paths' values are printed only for comparison, since a real crystal may well not switch by so long a route.", "A far one, in space group P2/c, lies 343 meV per atom above the crystal. Its unrelaxed path's barrier is 585 meV per atom, and it carries 83.2 μC/cm².", "A far one, in space group Pnna, lies 420 meV per atom above the crystal. Its unrelaxed path's barrier is 773 meV per atom, and it carries 83.2 μC/cm²."]}, "run_times": {"this_property": ["r²SCAN relaxation, 8 runs (40 atoms): from 9 s (24 k-points, 2 steps) to 35 s (24 k-points, 17 steps) on 16 vCPUs (AMD EPYC), summing to 2.5 min.", "r²SCAN single point, 4 runs (40 atoms): from 12 s (112 k-points) to 18 s (128 k-points) on 16 vCPUs (AMD EPYC), summing to 58 s.", "r²SCAN single point with band energies, 5 runs (40 atoms): from 9 s (24 k-points, bands at 16 k-points) to 21 s (30 k-points, bands at 73 k-points) on 16 vCPUs (AMD EPYC), summing to 78 s.", "r²SCAN single point with band energies (40 atoms, 24 k-points, bands at 5 k-points): 20 s on 4 vCPUs (AMD EPYC).", "r²SCAN single point with Berry-phase polarisation, 31 runs (40 atoms): from 10 s (60 k-points) to 28 s (72 k-points) on 16 vCPUs (AMD EPYC), summing to 9.1 min.", "The learned potential PET-OMat, screening of polarisation-switching paths (40 atoms, 6 paths): 81 s on 4 vCPUs (AMD EPYC).", "Together these used 3.8 vCPU-hours."]}}